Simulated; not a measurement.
{"material": "perovskite SrZrO₃, as a (001) film at +2% biaxial strain", "wanted": "its permittivity, soft modes and gap, as a capacitor's dielectric", "series": ["perovskite SrMO₃, as a (001) film at +2% biaxial strain: M changes", "perovskite SrZrO₃, as a (001) film under biaxial strain: the strain changes", "perovskite SrZrO₃, as a (hkl) film at +2% biaxial strain: the film's plane changes", "perovskite AZrO₃, as a (001) film at +2% biaxial strain: A changes"], "method": "Plane-wave PAW DFT in VASP 6.6.1 (a patched build, r10), at 0 K and without spin, in a neutral periodic cell, Sr₄Zr₄O₁₂. It has a cutoff of 600 eV, mostly the GW potentials, a correction for Pulay stress, and 16 k-points, moved a quarter of a step off Γ. The learned potential PET-MAD searched for distortions from 34 shaken starts, in 2 orientations, and PBEsol relaxed its lowest 2 minima and went on from the lowest. Each functional relaxed the atoms and the lattice itself, and went on downhill wherever a vibration at Γ was unstable, alone or with a strain, whose stiffness was taken from the learned potential. So only distortions with this cell's period were tried. The film is a bulk cell with no surfaces, which can stretch and shear out of its plane. Its strain is counted from the stress-free cell's lattice in the same functional, made cubic at its own volume, and is positive in tension. Force constants are by central differences: along all 57 directions in PBEsol, and along the soft and polar ones (12 in r²SCAN+rVV10 and 13 in the LDA) in the others, with PBEsol's between the rest. Optical permittivities and Born charges are by perturbation theory, which VASP doesn't have for meta-GGAs. So each permittivity that is labelled r²SCAN+rVV10 has that functional's structure and forces, but PBEsol's optical part and Born charges on that structure. For fields of 1 MV/cm, the atoms are relaxed at fixed strain under the field's forces on their zero-field Born charges, with the symmetry that the field leaves. Gaps are on a finer mesh through Γ. A hybrid's is for the r²SCAN+rVV10 structure, as PBEsol's gap there plus the hybrid's change from it on a coarse mesh. The dielectric-dependent hybrid is PBE0 with its share of exact exchange set to 1 over PBEsol's mean optical permittivity there.", "definitions": "Permittivities are relative and at fixed strain, for one domain with classical ions at 0 K, and have no part from moving walls, hopping defects or carriers. a, b and c are the conventional axes of the ideal perovskite structure, as this cell deforms them. Where it shears them, values along a, b and c are along the three perpendicular directions that lie nearest to them. A mean is a third of the trace. A numerical range is for every force constant being 0.1 eV/Å² stiffer or softer, and a permittivity is given as over a value where a direction that carries a dipole is too flat to resolve. The permittivity between two fields is the change in electric displacement over the change in field, each applied to the relaxed cell. An axis's soft mode is the lowest transverse vibration that gives at least a tenth of the ions' permittivity along it, or else the one that gives most. Where several give about a tenth, a slight change in the forces can change which that is. Even with no strain, a film's plane can split equal vibrations, and so their share. A negative frequency is an imaginary one. A polar distortion is one that allows a polarisation which the ions on their ideal sites wouldn't, and may be only a dopant's off-centring. Shifts are from the nearest ideal sites, less the anions' mean shift. Their polarisation has no part from the electrons, and includes that of the atoms that move around a dopant or vacancy, which isn't ferroelectricity. Space groups hold within 0.012 Å, and coordinations are Hoppe's effective ones. A cell's framework is the bonds of the cations on Zr's sites, up to 1.3 times each one's mean length. The cell counts as its phase while it keeps most of the ideal framework's bonds, gains few others, and keeps roughly its shape, so it may be tilted, distorted, or rebuilt around a dopant.", "known_errors": ["Against measurements, where the first method is judged by marks that were set beforehand. In these checks alone, a cell with any polar distortion counts as having a 1/ε of 0, since none of the measured crystals is ferroelectric.", "1/ε of zirconates, hafnates, scandates and like perovskites at room temperature, in r²SCAN+rVV10, PBEsol and the LDA: 22 values are off by a mean 10%, 13% and 11%, or with signs −2.5%, −8% and −2.3% (mark 20%). That passes.", "1/ε between undoped oxides or their axes, in r²SCAN+rVV10, PBEsol and the LDA: 20 changes are off by 23%, 24% and 26% of their mean size (mark 50%); the sign is right in 20, 20 and 20 of 20 (mark 80%). That passes. Scored again afterwards, with each polar cell's own permittivity: 20 changes are off by 24%, 26% and 26% of their mean size; the sign is right in 20, 19 and 20 of 20.", "Anatase's soft mode under strain, with no measurement on strained rutile, in r²SCAN+rVV10, PBEsol and the LDA: 3 changes are off by 113%, 121% and 62% of their mean size (mark 50%); the sign is right in 3, 3 and 3 of 3 (mark 100%). That misses.", "The permittivity in a field has no check against measurements for such oxides.", "Undoped oxides' soft modes at room temperature, in r²SCAN+rVV10, PBEsol and the LDA: 11 values are off by a mean 17%, 27% and 15%, or with signs −14%, −27% and −9% (mark 15%). That misses.", "Lattice constants from rutile to RuO₂, IrO₂ and SnO₂, in r²SCAN+rVV10, PBEsol and the LDA: 6 changes are off by 10%, 17% and 16% of their mean size (mark 20%); the sign is right in 6, 6 and 6 of 6 (mark 100%). That passes.", "Undoped oxides' lattice constants at room temperature, in r²SCAN+rVV10, PBEsol and the LDA: 12 values are off by a mean 0.2%, 0.3% and 1.2%, or with signs −0.2%, −0.3% and −1.2% (mark 0.5%). That passes.", "Undoped oxides' optical permittivity, which for the first method is PBEsol's on its structure, in r²SCAN+rVV10, PBEsol and the LDA: 7 values are off by a mean 15%, 16% and 15%, or with signs 15%, 16% and 15% (mark 10%). That misses.", "Undoped oxides' gaps, mostly optical ones, in HSE06, the dielectric-dependent hybrid, r²SCAN+rVV10, PBEsol and the LDA: 18 values are off by a mean 8%, 6%, 29%, 42% and 40%, or with signs −2.6%, 3.0%, −29%, −42% and −40% (mark 10%); 11 changes are off by 38%, 20%, 38%, 48% and 43% of their mean size (mark 50%); the sign is right in 10, 11, 10, 9 and 10 of 11 (mark 80%). That passes.", "A ferroelectric cell's permittivity is that of one frozen domain. So a dopant or strain that makes it more polar can lower it here, and yet raise it at room temperature, by bringing the Curie point nearer. No such permittivity has a check against measurements.", "A finer k-mesh moved a soft mode's force constant by up to 0.1 eV/Å² in rutile, anatase and SrTiO₃, which is about 3% of a permittivity of 100, and 30% of one of 1,000. Equivalent axes can differ by as much. Four cases were repeated whole on finer meshes, which moved their gaps by under 1%.", "In the first 63 repeats in Quantum ESPRESSO, with other potentials, PBEsol's 1/ε differed by a median 3%. Soft crystals differed more: KTaO₃'s permittivity was about 330 here and 2,500 there, and BaO's 109 and 75.", "The learned potential slightly favours polar forms. Of the first 135 cells that were searched again from another seed, two ended lower, by 1 and 4 meV per formula unit. "], "static_permittivity_normal_to_the_film": {"r²SCAN+rVV10": 31.9, "PBEsol": 34.6, "LDA": 30.7}, "static_permittivity_along_a_b_c": {"r²SCAN+rVV10": [49.3, 49.3, 31.9], "PBEsol": [54.2, 54.2, 34.6], "LDA": [44.1, 44.1, 30.7]}, "mean_static_permittivity": {"r²SCAN+rVV10": 43.5, "PBEsol": 47.7, "LDA": 39.7}, "principal_static_permittivities": {"r²SCAN+rVV10": [31.9, 42.2, 56.4], "PBEsol": [34.6, 46.9, 61.5], "LDA": [30.7, 38.5, 49.8]}, "optical_permittivity_along_a_b_c": {"PBEsol on the r²SCAN+rVV10 structure": [4.69, 4.69, 4.64], "PBEsol": [4.69, 4.69, 4.64], "LDA": [4.69, 4.69, 4.63]}, "normal to the film": {"static_permittivity's_numerical_range": {"r²SCAN+rVV10": [31.1, 32.8], "PBEsol": [33.6, 35.6], "LDA": [30.0, 31.6]}, "permittivity_between_fields_of_±1_MV_per_cm": {"r²SCAN+rVV10": 32.0, "PBEsol": 34.6, "LDA": 30.7}, "polarisation_gained_in_each_field_uC_per_cm2": {"r²SCAN+rVV10": [2.74, 2.74], "PBEsol": [2.97, 2.97], "LDA": [2.63, 2.63]}, "energy_stored_in_each_field_J_per_cm3": {"r²SCAN+rVV10": [1.38, 1.38], "PBEsol": [1.49, 1.49], "LDA": [1.31, 1.31]}}, "soft_mode_along_a_b_c_per_cm": {"r²SCAN+rVV10": [120, 120, 114], "PBEsol": [115, 115, 109], "LDA": [129, 129, 113]}, "its_share_of_the_ions'_permittivity": {"r²SCAN+rVV10": [0.29, 0.29, 0.12], "PBEsol": [0.32, 0.32, 0.17], "LDA": [0.29, 0.29, 0.13]}, "the_cell's_lowest_and_highest_optical_vibration_per_cm": {"PBEsol": [79, 757]}, "gap_eV": {"r²SCAN+rVV10": 4.18, "PBEsol": 3.65, "LDA": 3.69, "HSE06": 5.24, "dielectric-dependent hybrid": 5.66}, "dielectric-dependent_hybrid's_share_of_exact_exchange": 0.214, "space_group": {"r²SCAN+rVV10": "Pnma", "PBEsol": "Pnma", "LDA": "Pnma"}, "a_b_c_A": {"r²SCAN+rVV10": [4.182, 4.182, 4.046], "PBEsol": [4.171, 4.171, 4.035], "LDA": [4.136, 4.136, 3.999]}, "angles_deg": {"r²SCAN+rVV10": [90.0, 90.0, 90.0], "PBEsol": [90.0, 90.0, 90.0], "LDA": [90.0, 90.0, 90.0]}, "volume_per_formula_unit_A3": {"r²SCAN+rVV10": 70.77, "PBEsol": 70.21, "LDA": 68.41}, "mean_polar_shift_of_Zr_along_a_b_c_A": {"r²SCAN+rVV10": [0.0, 0.0, 0.0], "PBEsol": [0.0, 0.0, 0.0], "LDA": [0.0, 0.0, 0.0]}, "mean_angle_at_the_anions_that_join_octahedra_deg": {"r²SCAN+rVV10": 156.5, "PBEsol": 155.9, "LDA": 154.9}, "as_a_film": {"normal_along_a_b_c": [0.0, 0.0, 1.0], "mean_stress_in_the_plane_GPa": {"r²SCAN+rVV10": 6.1, "PBEsol": 5.9, "LDA": 6.2}, "energy_over_the_stress-free_cell_meV_per_formula_unit": {"r²SCAN+rVV10": 52.0, "PBEsol": 50.2, "LDA": 51.5}}, "what_explains_them_in_r²SCAN+rVV10": {"by_element": {"Sr": {"mean_bond_A": 2.708, "shortest_bond_A": 2.539, "coordination": 7.9, "largest_shift_A": 0.16, "mean_PBEsol_born_charge_along_a_b_c_e": [2.52, 2.52, 2.42]}, "Zr": {"mean_bond_A": 2.111, "shortest_bond_A": 2.08, "coordination": 6.0, "largest_shift_A": 0.0, "mean_PBEsol_born_charge_along_a_b_c_e": [5.88, 5.88, 6.06]}, "O": {"largest_shift_A": 0.48, "mean_PBEsol_born_charge_along_a_b_c_e": [-2.8, -2.8, -2.83]}}, "framework's_bonds": {"ideal": 24, "lost": 0, "new": 0}, "valence_edge": {"over_the_mean_potential_at_the_oxygen_cores_eV": 121.5, "elements'_shares": {"O": 0.95}}, "conduction_edge": {"over_the_mean_potential_at_the_oxygen_cores_eV": 125.68, "elements'_shares": {"Zr": 0.84, "Sr": 0.1, "O": 0.06}}}, "changes": {"from": "perovskite SrZrO₃, as a (001) film at 0% biaxial strain", "1000 over the static permittivity normal to the film": {"r²SCAN+rVV10": 1.5, "PBEsol": 1.0, "LDA": 1.2, "methods_agree_on_the_sign": "yes"}, "1000 over the mean static permittivity": {"r²SCAN+rVV10": -5.9, "PBEsol": -5.7, "LDA": -4.7, "methods_agree_on_the_sign": "yes"}, "the permittivity between fields of ±1 MV/cm normal to the film": {"r²SCAN+rVV10": -1.7, "PBEsol": -1.4, "LDA": -1.3, "methods_agree_on_the_sign": "yes"}, "the gap, in eV": {"r²SCAN+rVV10": -0.11, "PBEsol": -0.11, "LDA": -0.11, "HSE06": -0.11, "dielectric-dependent hybrid": -0.11, "methods_agree_on_the_sign": "yes"}}, "r²SCAN+rVV10_structure": {"cell_A": [[4.182, 4.182, 0.0], [4.182, -4.182, 0.0], [0.0, 0.0, -8.092]], "fractional_positions": {"Sr": "0.9936 0.9729 0.5000; 0.0064 0.0271 0.0000; 0.5064 0.4729 0.5000; 0.4936 0.5271 0.0000", "Zr": "0.0000 0.5000 0.7500; 0.0000 0.5000 0.2500; 0.5000 0.0000 0.7500; 0.5000 0.0000 0.2500", "O": "0.0796 0.5183 0.5000; 0.9204 0.4817 0.0000; 0.2771 0.2775 0.7909; 0.4204 0.0183 0.5000; 0.2771 0.2775 0.2091; 0.5796 0.9817 0.0000; 0.2229 0.7775 0.7909; 0.2229 0.7775 0.2091; 0.7771 0.2225 0.7091; 0.7229 0.7225 0.7091; 0.7771 0.2225 0.2909; 0.7229 0.7225 0.2909"}}, "run_times": ["a search with the learned potential PET-MAD, 2 runs (20 atoms): 70 to 98 s each on 16 vCPUs (AMD EPYC).", "PBEsol relaxation in VASP, 5 runs (20 atoms): 110 to 218 s each on 16 vCPUs (AMD EPYC, Intel Xeon).", "PBEsol forces on displaced atoms in VASP, 4 runs (20 atoms): 503 to 753 s each on 16 vCPUs (AMD EPYC, Intel Xeon).", "r²SCAN+rVV10 relaxation in VASP, 2 runs (20 atoms): 615 to 877 s each on 16 vCPUs (AMD EPYC).", "PBEsol permittivity and Born charges by perturbation theory in VASP, 3 runs (20 atoms): 546 to 721 s each on 16 vCPUs (AMD EPYC, Intel Xeon).", "r²SCAN+rVV10 forces on displaced atoms in VASP, 4 runs (20 atoms): 724 to 890 s each on 16 vCPUs (AMD EPYC, Intel Xeon).", "r²SCAN+rVV10 relaxation under constant forces in VASP (20 atoms): 450 s on 16 vCPUs (Intel Xeon).", "r²SCAN+rVV10 levels on a fine mesh in VASP (20 atoms): 230 s on 16 vCPUs (AMD EPYC).", "PBEsol relaxation under constant forces in VASP (20 atoms): 224 s on 16 vCPUs (AMD EPYC).", "PBEsol levels on a fine mesh in VASP, 3 runs (20 atoms): 136 to 223 s each on 16 vCPUs (AMD EPYC, Intel Xeon).", "LDA relaxation in VASP, 2 runs (20 atoms): 134 to 265 s each on 16 vCPUs (AMD EPYC).", "LDA forces on displaced atoms in VASP, 4 runs (20 atoms): 105 to 689 s each on 16 vCPUs (AMD EPYC, Intel Xeon).", "LDA permittivity and Born charges by perturbation theory in VASP (20 atoms): 564 s on 16 vCPUs (AMD EPYC).", "LDA relaxation under constant forces in VASP (20 atoms): 185 s on 16 vCPUs (AMD EPYC).", "LDA levels on a fine mesh in VASP (20 atoms): 320 s on 16 vCPUs (AMD EPYC).", "HSE06 single point in VASP, 2 runs (20 atoms): 367 to 479 s each on 32 vCPUs (AMD EPYC, Intel Xeon).", "dielectric-dependent hybrid single point in VASP (20 atoms): 361 s on 32 vCPUs (AMD EPYC)."]}